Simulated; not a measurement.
{"material": "amorphous Ta₀.₈Sc₀.₂O₁.₉₇N₀.₂₂ on 4H-SiC", "family": "amorphous insulators on GaN and silicon carbide", "design": {"channel": "4H-SiC", "host": "Ta", "guest": "Sc", "share": 0.2, "nitrogen": 0.1}, "what": "one periodic stack of amorphous Ta₀.₈Sc₀.₂O₁.₉₇N₀.₂₂ and 4H-SiC(0001), with two interfaces", "formula": "Sc6Ta24C120H24N8O69Si120", "method": "Quenched from the melt with the learned potential PET-MAD, and partly relaxed in r²SCAN with the channel's inner planes held. The barriers use this stack's line-up, HSE06 edges for the channel, and dielectric-dependent PBE0 edges for the vibrating glass. The channel is two mirrored halves, whose backs are capped with hydrogen and face each other across a gap.", "check_against_measurements": {"summary": "Barriers for holes were compared with 18 photoemission values from three groups, mostly of simple oxides on GaN. A change of insulator within one group's values was 0.63 eV off, against 1.03 eV for predicting no change, but among the metal oxides alone it was hardly better than predicting no change. Barriers for electrons failed the same check (1.6 eV off, no better than no change), and oxynitrides, the interface's own dipole and the other properties are unchecked.", "properties": {"barrier for holes": {"bar": "missed, with an error in a change of 0.63 eV, where 0.5 was allowed and predicting no change gives 1.03", "least_change_taken_as_resolved": "0.65 eV"}}, "failed": {"barrier for electrons": "an error in a change of 1.63 eV, against a bar of 0.50 and 1.60 for predicting no change"}}, "known_limit": "Against 12 measured cases on GaN and SiC, ten of this method's conduction edges were within about 0.8 eV, as often high as low. MgO's was about 3 eV too low, and that of an oxide of Al and Ti 1.5 eV too high. So a change in the barrier for electrons between insulators was no better than predicting none.", "caveats": ["By our own rule, a cell is partly crystallised if its cations' strongest Bragg peak is over half a perfect crystal's. Glassy ones have 0.15 to 0.4 of it, and some lie between.", "The hybrid's gaps of these glasses can miss those of real films by about 2 eV either way. Silica's is 9.9 eV against a measured 8.9 (Afanas'ev and Stesmans, 2000), and MgO's barriers on GaN are 2.3 eV for holes and 0.1 for electrons, against a measured 1.2 and 2.8 (Supardan and colleagues, 2019)."], "quench_ps": 13.8, "partly_crystallised": false, "strongest_bragg_peak_of_the_cations": 0.278, "barriers_ev": {"electrons": 0.108, "holes": 1.591}, "r2scan_gap_at_one_k_point_ev": 2.528, "largest_force_left_ev_angstrom": 0.107, "structure_from_learned_potential": {"lattice_angstrom": [[9.228, 5.328, 0.0], [-9.228, 5.328, 0.0], [0.0, 0.0, 45.675]], "sites_fractional": [["Si", 0.9998, 0.5006, 0.5995], ["Si", 0.1682, 0.8315, 0.6002], ["Si", 0.9952, 0.0002, 0.6012], ["Si", 0.1691, 0.3324, 0.6004], ["Si", 0.3298, 0.6626, 0.5996], ["Si", 0.3308, 0.1627, 0.5995], ["Si", 0.4988, 0.5007, 0.5991], ["Si", 0.669, 0.834, 0.6008], ["Si", 0.4978, 0.0005, 0.6002], ["Si", 0.6692, 0.333, 0.6003], ["Si", 0.8319, 0.6597, 0.6024], ["Si", 0.8301, 0.1659, 0.5986], ["C", 0.1659, 0.6652, 0.5856], ["C", 0.3319, 0.9985, 0.5854], ["C", 0.1642, 0.164, 0.5866], ["C", 0.3316, 0.4986, 0.5853], ["C", 0.4994, 0.8316, 0.5877], ["C", 0.4999, 0.3318, 0.5873], ["C", 0.669, 0.6671, 0.5873], ["C", 0.832, 1.0, 0.5858], ["C", 0.6649, 0.1658, 0.5859], ["C", 0.8334, 0.4984, 0.5858], ["C", 0.998, 0.8322, 0.5887], ["C", 0.0005, 0.3327, 0.5872], ["Si", 0.1664, 0.6665, 0.5447], ["Si", 0.3329, 0.9996, 0.5447], ["Si", 0.1659, 0.1659, 0.5451], ["Si", 0.3328, 0.4997, 0.5446], ["Si", 0.4999, 0.8329, 0.5454], ["Si", 0.5002, 0.333, 0.5452], ["Si", 0.6676, 0.667, 0.5454], ["Si", 0.8332, 0.9998, 0.5447], ["Si", 0.6662, 0.1667, 0.5447], ["Si", 0.8333, 0.5, 0.5449], ["Si", 0.9993, 0.8331, 0.5459], ["Si", 0.0003, 0.3334, 0.5451], ["C", 0.1667, 0.5, 0.5312], ["C", 0.3333, 0.8333, 0.5312], ["C", 0.1667, 1.0, 0.5312], ["C", 0.3333, 0.3333, 0.5312], ["C", 0.5, 0.6667, 0.5312], ["C", 0.5, 0.1667, 0.5312], ["C", 0.6667, 0.5, 0.5312], ["C", 0.8333, 0.8333, 0.5312], ["C", 0.6667, 1.0, 0.5312], ["C", 0.8333, 0.3333, 0.5312], ["C", 0.0, 0.6667, 0.5312], ["C", 0.0, 0.1667, 0.5312], ["Si", 0.1667, 0.5, 0.4897], ["Si", 0.3333, 0.8333, 0.4897], ["Si", 0.1667, 1.0, 0.4897], ["Si", 0.3333, 0.3333, 0.4897], ["Si", 0.5, 0.6667, 0.4897], ["Si", 0.5, 0.1667, 0.4897], ["Si", 0.6667, 0.5, 0.4897], ["Si", 0.8333, 0.8333, 0.4897], ["Si", 0.6667, 1.0, 0.4897], ["Si", 0.8333, 0.3333, 0.4897], ["Si", 0.0, 0.6667, 0.4897], ["Si", 0.0, 0.1667, 0.4897], ["C", 0.1667, 0.6667, 0.4759], ["C", 0.3333, 0.0, 0.4759], ["C", 0.1667, 0.1667, 0.4759], ["C", 0.3333, 0.5, 0.4759], ["C", 0.5, 0.8333, 0.4759], ["C", 0.5, 0.3333, 0.4759], ["C", 0.6667, 0.6667, 0.4759], ["C", 0.8333, 0.0, 0.4759], ["C", 0.6667, 0.1667, 0.4759], ["C", 0.8333, 0.5, 0.4759], ["C", 0.0, 0.8333, 0.4759], ["C", 0.0, 0.3333, 0.4759], ["Si", 0.1667, 0.6667, 0.4346], ["Si", 0.3333, 0.0, 0.4346], ["Si", 0.1667, 0.1667, 0.4346], ["Si", 0.3333, 0.5, 0.4346], ["Si", 0.5, 0.8333, 0.4346], ["Si", 0.5, 0.3333, 0.4346], ["Si", 0.6667, 0.6667, 0.4346], ["Si", 0.8333, 0.0, 0.4346], ["Si", 0.6667, 0.1667, 0.4346], ["Si", 0.8333, 0.5, 0.4346], ["Si", 0.0, 0.8333, 0.4346], ["Si", 0.0, 0.3333, 0.4346], ["C", 1.0, 0.5, 0.4209], ["C", 0.1667, 0.8333, 0.4209], ["C", 0.0, 0.0, 0.4209], ["C", 0.1667, 0.3333, 0.4209], ["C", 0.3333, 0.6667, 0.4209], ["C", 0.3333, 0.1667, 0.4209], ["C", 0.5, 0.5, 0.4209], ["C", 0.6667, 0.8333, 0.4209], ["C", 0.5, 1.0, 0.4209], ["C", 0.6667, 0.3333, 0.4209], ["C", 0.8333, 0.6667, 0.4209], ["C", 0.8333, 0.1667, 0.4209], ["Si", 1.0, 0.5, 0.3795], ["Si", 0.1667, 0.8333, 0.3795], ["Si", 0.0, 0.0, 0.3795], ["Si", 0.1667, 0.3333, 0.3795], ["Si", 0.3333, 0.6667, 0.3795], ["Si", 0.3333, 0.1667, 0.3795], ["Si", 0.5, 0.5, 0.3795], ["Si", 0.6667, 0.8333, 0.3795], ["Si", 0.5, 1.0, 0.3795], ["Si", 0.6667, 0.3333, 0.3795], ["Si", 0.8333, 0.6667, 0.3795], ["Si", 0.8333, 0.1667, 0.3795], ["C", 0.1667, 0.6667, 0.3657], ["C", 0.3333, 0.0, 0.3657], ["C", 0.1667, 0.1667, 0.3657], ["C", 0.3333, 0.5, 0.3657], ["C", 0.5, 0.8333, 0.3657], ["C", 0.5, 0.3333, 0.3657], ["C", 0.6667, 0.6667, 0.3657], ["C", 0.8333, 0.0, 0.3657], ["C", 0.6667, 0.1667, 0.3657], ["C", 0.8333, 0.5, 0.3657], ["C", 0.0, 0.8333, 0.3657], ["C", 0.0, 0.3333, 0.3657], ["H", 0.1667, 0.6667, 0.3422], ["H", 0.3333, 0.0, 0.3422], ["H", 0.1667, 0.1667, 0.3422], ["H", 0.3333, 0.5, 0.3422], ["H", 0.5, 0.8333, 0.3422], ["H", 0.5, 0.3333, 0.3422], ["H", 0.6667, 0.6667, 0.3422], ["H", 0.8333, 0.0, 0.3422], ["H", 0.6667, 0.1667, 0.3422], ["H", 0.8333, 0.5, 0.3422], ["H", 0.0, 0.8333, 0.3422], ["H", 0.0, 0.3333, 0.3422], ["Si", 0.0045, 0.5053, 0.9992], ["Si", 0.1701, 0.837, 0.9992], ["Si", 0.0043, 0.007, 0.999], ["Si", 0.1676, 0.3344, 0.9987], ["Si", 0.3355, 0.673, 0.999], ["Si", 0.3368, 0.1723, 0.0005], ["Si", 0.5019, 0.5021, 0.0008], ["Si", 0.6665, 0.8364, 0.0007], ["Si", 0.5016, 0.0039, 0.0007], ["Si", 0.668, 0.3376, 0.0002], ["Si", 0.8352, 0.6739, 0.9995], ["Si", 0.834, 0.173, 0.0003], ["C", 0.1695, 0.6712, 0.0138], ["C", 0.3349, 0.004, 0.0135], ["C", 0.1697, 0.1704, 0.0139], ["C", 0.3341, 0.5039, 0.0124], ["C", 0.5009, 0.8371, 0.0142], ["C", 0.5022, 0.3365, 0.0144], ["C", 0.668, 0.6702, 0.0138], ["C", 0.8353, 0.004, 0.0128], ["C", 0.667, 0.1707, 0.0142], ["C", 0.8355, 0.5051, 0.0126], ["C", 0.0028, 0.8383, 0.0127], ["C", 0.0026, 0.3372, 0.0133], ["Si", 0.1673, 0.6675, 0.0549], ["Si", 0.3333, 0.0004, 0.055], ["Si", 0.1671, 0.1672, 0.055], ["Si", 0.3329, 0.5006, 0.0545], ["Si", 0.4998, 0.8338, 0.0552], ["Si", 0.5002, 0.3336, 0.0554], ["Si", 0.6669, 0.6672, 0.0552], ["Si", 0.8339, 0.0008, 0.0547], ["Si", 0.6666, 0.1674, 0.0553], ["Si", 0.8337, 0.501, 0.0546], ["Si", 0.0006, 0.8342, 0.0546], ["Si", 0.0008, 0.3341, 0.0548], ["C", 0.1667, 0.5, 0.0688], ["C", 0.3333, 0.8333, 0.0688], ["C", 0.1667, 1.0, 0.0688], ["C", 0.3333, 0.3333, 0.0688], ["C", 0.5, 0.6667, 0.0688], ["C", 0.5, 0.1667, 0.0688], ["C", 0.6667, 0.5, 0.0688], ["C", 0.8333, 0.8333, 0.0688], ["C", 0.6667, 1.0, 0.0688], ["C", 0.8333, 0.3333, 0.0688], ["C", 0.0, 0.6667, 0.0688], ["C", 0.0, 0.1667, 0.0688], ["Si", 0.1667, 0.5, 0.1103], ["Si", 0.3333, 0.8333, 0.1103], ["Si", 0.1667, 1.0, 0.1103], ["Si", 0.3333, 0.3333, 0.1103], ["Si", 0.5, 0.6667, 0.1103], ["Si", 0.5, 0.1667, 0.1103], ["Si", 0.6667, 0.5, 0.1103], ["Si", 0.8333, 0.8333, 0.1103], ["Si", 0.6667, 1.0, 0.1103], ["Si", 0.8333, 0.3333, 0.1103], ["Si", 0.0, 0.6667, 0.1103], ["Si", 0.0, 0.1667, 0.1103], ["C", 0.1667, 0.6667, 0.1241], ["C", 0.3333, 0.0, 0.1241], ["C", 0.1667, 0.1667, 0.1241], ["C", 0.3333, 0.5, 0.1241], ["C", 0.5, 0.8333, 0.1241], ["C", 0.5, 0.3333, 0.1241], ["C", 0.6667, 0.6667, 0.1241], ["C", 0.8333, 0.0, 0.1241], ["C", 0.6667, 0.1667, 0.1241], ["C", 0.8333, 0.5, 0.1241], ["C", 0.0, 0.8333, 0.1241], ["C", 0.0, 0.3333, 0.1241], ["Si", 0.1667, 0.6667, 0.1654], ["Si", 0.3333, 0.0, 0.1654], ["Si", 0.1667, 0.1667, 0.1654], ["Si", 0.3333, 0.5, 0.1654], ["Si", 0.5, 0.8333, 0.1654], ["Si", 0.5, 0.3333, 0.1654], ["Si", 0.6667, 0.6667, 0.1654], ["Si", 0.8333, 0.0, 0.1654], ["Si", 0.6667, 0.1667, 0.1654], ["Si", 0.8333, 0.5, 0.1654], ["Si", 0.0, 0.8333, 0.1654], ["Si", 0.0, 0.3333, 0.1654], ["C", 1.0, 0.5, 0.179], ["C", 0.1667, 0.8333, 0.179], ["C", 0.0, 0.0, 0.179], ["C", 0.1667, 0.3333, 0.179], ["C", 0.3333, 0.6667, 0.179], ["C", 0.3333, 0.1667, 0.179], ["C", 0.5, 0.5, 0.179], ["C", 0.6667, 0.8333, 0.179], ["C", 0.5, 1.0, 0.179], ["C", 0.6667, 0.3333, 0.179], ["C", 0.8333, 0.6667, 0.179], ["C", 0.8333, 0.1667, 0.179], ["Si", 1.0, 0.5, 0.2205], ["Si", 0.1667, 0.8333, 0.2205], ["Si", 0.0, 0.0, 0.2205], ["Si", 0.1667, 0.3333, 0.2205], ["Si", 0.3333, 0.6667, 0.2205], ["Si", 0.3333, 0.1667, 0.2205], ["Si", 0.5, 0.5, 0.2205], ["Si", 0.6667, 0.8333, 0.2205], ["Si", 0.5, 1.0, 0.2205], ["Si", 0.6667, 0.3333, 0.2205], ["Si", 0.8333, 0.6667, 0.2205], ["Si", 0.8333, 0.1667, 0.2205], ["C", 0.1667, 0.6667, 0.2343], ["C", 0.3333, 0.0, 0.2343], ["C", 0.1667, 0.1667, 0.2343], ["C", 0.3333, 0.5, 0.2343], ["C", 0.5, 0.8333, 0.2343], ["C", 0.5, 0.3333, 0.2343], ["C", 0.6667, 0.6667, 0.2343], ["C", 0.8333, 0.0, 0.2343], ["C", 0.6667, 0.1667, 0.2343], ["C", 0.8333, 0.5, 0.2343], ["C", 0.0, 0.8333, 0.2343], ["C", 0.0, 0.3333, 0.2343], ["H", 0.1667, 0.6667, 0.2577], ["H", 0.3333, 0.0, 0.2577], ["H", 0.1667, 0.1667, 0.2577], ["H", 0.3333, 0.5, 0.2577], ["H", 0.5, 0.8333, 0.2577], ["H", 0.5, 0.3333, 0.2577], ["H", 0.6667, 0.6667, 0.2577], ["H", 0.8333, 0.0, 0.2577], ["H", 0.6667, 0.1667, 0.2577], ["H", 0.8333, 0.5, 0.2577], ["H", 0.0, 0.8333, 0.2577], ["H", 0.0, 0.3333, 0.2577], ["O", 0.8216, 0.1865, 0.9651], ["O", 0.1339, 0.6819, 0.785], ["O", 0.5084, 0.4886, 0.9652], ["N", 0.3008, 0.5322, 0.79], ["O", 0.9949, 0.6379, 0.6836], ["O", 0.7344, 0.3849, 0.7411], ["O", 0.3439, 0.6939, 0.963], ["Ta", 0.1364, 0.7235, 0.8276], ["Sc", 0.033, 0.3549, 0.8855], ["O", 0.6899, 0.3411, 0.636], ["Ta", 0.3057, 0.4279, 0.8284], ["O", 0.8485, 0.2084, 0.8601], ["Ta", 0.3433, 0.3857, 0.7644], ["O", 0.0148, 0.0235, 0.9633], ["O", 0.5523, 0.8119, 0.786], ["N", 0.0093, 0.5286, 0.8406], ["O", 0.6645, 0.9616, 0.692], ["N", 0.1521, 0.3129, 0.7422], ["O", 0.8711, 0.3526, 0.6872], ["O", 0.8269, 0.6308, 0.6376], ["O", 0.3527, 0.6144, 0.8471], ["Ta", 0.4967, 0.9384, 0.7116], ["O", 0.8604, 0.7089, 0.7739], ["Ta", 0.3405, 0.7149, 0.7775], ["N", 0.6659, 0.0253, 0.9165], ["O", 0.8602, 0.3437, 0.9114], ["O", 0.362, 0.8356, 0.8121], ["O", 0.1791, 0.0342, 0.9166], ["Ta", 0.3522, 0.5033, 0.6632], ["O", 0.479, 0.0843, 0.6925], ["Ta", 0.8126, 0.0254, 0.6614], ["N", 0.3402, 0.3423, 0.6853], ["O", 0.0345, 0.8297, 0.824], ["O", 0.5033, 0.0038, 0.9642], ["O", 0.6819, 0.3462, 0.8424], ["O", 0.1856, 0.3325, 0.6362], ["O", 0.5556, 0.9015, 0.8601], ["Ta", 0.7156, 0.2121, 0.9339], ["O", 0.3109, 0.6412, 0.6359], ["Ta", 0.8735, 0.824, 0.8048], ["Ta", 0.357, 0.7218, 0.8796], ["N", 0.1855, 0.8232, 0.6375], ["O", 0.6922, 0.8585, 0.6368], ["O", 0.6641, 0.1219, 0.804], ["O", 0.7705, 0.9264, 0.826], ["O", 0.8157, 0.4004, 0.7911], ["O", 0.3488, 0.8437, 0.9165], ["O", 0.503, 0.6177, 0.6886], ["O", 0.3788, 0.7743, 0.7375], ["O", 0.4858, 0.5089, 0.6341], ["O", 0.4896, 0.0128, 0.6353], ["Ta", 0.7159, 0.2304, 0.762], ["O", 0.9889, 0.6926, 0.913], ["O", 0.8315, 0.6931, 0.9636], ["O", 0.4751, 0.5533, 0.7424], ["Ta", 0.5977, 0.4613, 0.8324], ["O", 0.525, 0.2011, 0.9196], ["Sc", 0.9169, 0.56, 0.7614], ["Ta", 0.1341, 0.1661, 0.9335], ["O", 0.1786, 0.5, 0.6841], ["O", 0.3456, 0.1802, 0.964], ["O", 0.7324, 0.6605, 0.8278], ["O", 0.0415, 0.5151, 0.7349], ["O", 0.9741, 0.1472, 0.6859], ["O", 0.1907, 0.5645, 0.8991], ["O", 0.6618, 0.5201, 0.9136], ["Ta", 0.331, 0.9988, 0.6617], ["O", 0.1823, 0.8414, 0.9632], ["O", 0.82, 0.8469, 0.9011], ["O", 0.4558, 0.4432, 0.8581], ["N", 0.8704, 0.2141, 0.7459], ["O", 0.3313, 0.3227, 0.9182], ["Ta", 0.016, 0.3558, 0.7155], ["O", 0.9446, 0.9953, 0.7797], ["O", 0.9808, 0.0171, 0.6377], ["O", 0.6599, 0.3331, 0.9638], ["Sc", 0.1587, 0.1611, 0.6663], ["O", 0.8188, 0.1593, 0.6352], ["Ta", 0.8154, 0.4759, 0.6655], ["Ta", 0.5249, 0.8494, 0.9374], ["O", 0.5568, 0.0579, 0.7454], ["O", 0.3236, 0.8207, 0.6846], ["Sc", 0.7759, 0.0011, 0.8824], ["O", 0.4991, 0.72, 0.907], ["Ta", 0.8296, 0.7024, 0.9223], ["Ta", 0.0159, 0.1964, 0.7742], ["O", 0.1634, 0.3157, 0.9633], ["O", 0.4247, 0.2998, 0.7394], ["Ta", 0.157, 0.6637, 0.6636], ["O", 0.1936, 0.0139, 0.6839], ["O", 0.0165, 0.5178, 0.9641], ["O", 0.6505, 0.8316, 0.9648], ["O", 0.0039, 0.1723, 0.9067], ["Sc", 0.3294, 0.0097, 0.9352], ["Ta", 0.5972, 0.9327, 0.8187], ["Ta", 0.5048, 0.4516, 0.7097], ["O", 0.2443, 0.8008, 0.8623], ["Sc", 0.1428, 0.6603, 0.9357], ["O", 0.195, 0.2558, 0.7973], ["Ta", 0.8556, 0.3404, 0.8301], ["Ta", 0.5047, 0.3639, 0.9348], ["N", 0.4678, 0.4062, 0.8016], ["O", 0.9584, 0.2741, 0.8041], ["O", 0.3161, 0.1434, 0.6356], ["O", 0.6773, 0.4771, 0.6909], ["O", 0.0042, 0.5123, 0.6358], ["O", 0.1528, 0.3317, 0.8535]]}, "structure_after_r2scan": {"lattice_angstrom": [[9.228, 5.328, 0.0], [-9.228, 5.328, 0.0], [0.0, 0.0, 45.675]], "sites_fractional": [["Si", 0.9989, 0.4983, 0.5994], ["Si", 0.1673, 0.8296, 0.6004], ["Si", 0.9942, 0.9982, 0.601], ["Si", 0.1688, 0.3306, 0.6003], ["Si", 0.3292, 0.6608, 0.5995], ["Si", 0.3301, 0.1607, 0.5994], ["Si", 0.4981, 0.4997, 0.5991], ["Si", 0.6679, 0.8321, 0.6006], ["Si", 0.4972, 0.9995, 0.6001], ["Si", 0.6683, 0.3312, 0.6002], ["Si", 0.831, 0.6577, 0.6024], ["Si", 0.829, 0.164, 0.5986], ["C", 0.1651, 0.6635, 0.5857], ["C", 0.3311, 0.9968, 0.5854], ["C", 0.1637, 0.1624, 0.5866], ["C", 0.3312, 0.4973, 0.5852], ["C", 0.4986, 0.8305, 0.5878], ["C", 0.4991, 0.3306, 0.5874], ["C", 0.6683, 0.6655, 0.5872], ["C", 0.8312, 0.9986, 0.5857], ["C", 0.6643, 0.1645, 0.5858], ["C", 0.8328, 0.4968, 0.5858], ["C", 0.9973, 0.8305, 0.5888], ["C", 0.9998, 0.3307, 0.5873], ["Si", 0.1663, 0.6662, 0.5447], ["Si", 0.3327, 0.9992, 0.5447], ["Si", 0.1658, 0.1655, 0.5451], ["Si", 0.3326, 0.4995, 0.5445], ["Si", 0.4997, 0.8326, 0.5454], ["Si", 0.5, 0.3327, 0.5453], ["Si", 0.6676, 0.6668, 0.5454], ["Si", 0.833, 0.9996, 0.5447], ["Si", 0.6661, 0.1664, 0.5447], ["Si", 0.8332, 0.4997, 0.5449], ["Si", 0.9993, 0.8327, 0.5459], ["Si", 0.0001, 0.333, 0.5451], ["C", 0.1667, 0.5, 0.5312], ["C", 0.3333, 0.8333, 0.5312], ["C", 0.1667, 1.0, 0.5312], ["C", 0.3333, 0.3333, 0.5312], ["C", 0.5, 0.6667, 0.5312], ["C", 0.5, 0.1667, 0.5312], ["C", 0.6667, 0.5, 0.5312], ["C", 0.8333, 0.8333, 0.5312], ["C", 0.6667, 1.0, 0.5312], ["C", 0.8333, 0.3333, 0.5312], ["C", 0.0, 0.6667, 0.5312], ["C", 0.0, 0.1667, 0.5312], ["Si", 0.1667, 0.5, 0.4897], ["Si", 0.3333, 0.8333, 0.4897], ["Si", 0.1667, 1.0, 0.4897], ["Si", 0.3333, 0.3333, 0.4897], ["Si", 0.5, 0.6667, 0.4897], ["Si", 0.5, 0.1667, 0.4897], ["Si", 0.6667, 0.5, 0.4897], ["Si", 0.8333, 0.8333, 0.4897], ["Si", 0.6667, 1.0, 0.4897], ["Si", 0.8333, 0.3333, 0.4897], ["Si", 0.0, 0.6667, 0.4897], ["Si", 0.0, 0.1667, 0.4897], ["C", 0.1667, 0.6667, 0.4759], ["C", 0.3333, 0.0, 0.4759], ["C", 0.1667, 0.1667, 0.4759], ["C", 0.3333, 0.5, 0.4759], ["C", 0.5, 0.8333, 0.4759], ["C", 0.5, 0.3333, 0.4759], ["C", 0.6667, 0.6667, 0.4759], ["C", 0.8333, 0.0, 0.4759], ["C", 0.6667, 0.1667, 0.4759], ["C", 0.8333, 0.5, 0.4759], ["C", 0.0, 0.8333, 0.4759], ["C", 0.0, 0.3333, 0.4759], ["Si", 0.1667, 0.6667, 0.4346], ["Si", 0.3333, 0.0, 0.4346], ["Si", 0.1667, 0.1667, 0.4346], ["Si", 0.3333, 0.5, 0.4346], ["Si", 0.5, 0.8333, 0.4346], ["Si", 0.5, 0.3333, 0.4346], ["Si", 0.6667, 0.6667, 0.4346], ["Si", 0.8333, 0.0, 0.4346], ["Si", 0.6667, 0.1667, 0.4346], ["Si", 0.8333, 0.5, 0.4346], ["Si", 0.0, 0.8333, 0.4346], ["Si", 0.0, 0.3333, 0.4346], ["C", 1.0, 0.5, 0.4209], ["C", 0.1667, 0.8333, 0.4209], ["C", 0.0, 0.0, 0.4209], ["C", 0.1667, 0.3333, 0.4209], ["C", 0.3333, 0.6667, 0.4209], ["C", 0.3333, 0.1667, 0.4209], ["C", 0.5, 0.5, 0.4209], ["C", 0.6667, 0.8333, 0.4209], ["C", 0.5, 1.0, 0.4209], ["C", 0.6667, 0.3333, 0.4209], ["C", 0.8333, 0.6667, 0.4209], ["C", 0.8333, 0.1667, 0.4209], ["Si", 1.0, 0.5, 0.3795], ["Si", 0.1667, 0.8333, 0.3795], ["Si", 0.0, 0.0, 0.3795], ["Si", 0.1667, 0.3333, 0.3795], ["Si", 0.3333, 0.6667, 0.3795], ["Si", 0.3333, 0.1667, 0.3795], ["Si", 0.5, 0.5, 0.3795], ["Si", 0.6667, 0.8333, 0.3795], ["Si", 0.5, 1.0, 0.3795], ["Si", 0.6667, 0.3333, 0.3795], ["Si", 0.8333, 0.6667, 0.3795], ["Si", 0.8333, 0.1667, 0.3795], ["C", 0.1667, 0.6667, 0.3657], ["C", 0.3333, 0.0, 0.3657], ["C", 0.1667, 0.1667, 0.3657], ["C", 0.3333, 0.5, 0.3657], ["C", 0.5, 0.8333, 0.3657], ["C", 0.5, 0.3333, 0.3657], ["C", 0.6667, 0.6667, 0.3657], ["C", 0.8333, 0.0, 0.3657], ["C", 0.6667, 0.1667, 0.3657], ["C", 0.8333, 0.5, 0.3657], ["C", 0.0, 0.8333, 0.3657], ["C", 0.0, 0.3333, 0.3657], ["H", 0.1667, 0.6667, 0.3422], ["H", 0.3333, 0.0, 0.3422], ["H", 0.1667, 0.1667, 0.3422], ["H", 0.3333, 0.5, 0.3422], ["H", 0.5, 0.8333, 0.3422], ["H", 0.5, 0.3333, 0.3422], ["H", 0.6667, 0.6667, 0.3422], ["H", 0.8333, 0.0, 0.3422], ["H", 0.6667, 0.1667, 0.3422], ["H", 0.8333, 0.5, 0.3422], ["H", 0.0, 0.8333, 0.3422], ["H", 0.0, 0.3333, 0.3422], ["Si", 0.0035, 0.5033, 0.9993], ["Si", 0.1691, 0.8349, 0.9992], ["Si", 0.0033, 0.0051, 0.9993], ["Si", 0.1668, 0.3324, 0.9989], ["Si", 0.3348, 0.6708, 0.9994], ["Si", 0.3356, 0.1701, 0.0006], ["Si", 0.5015, 0.5002, 0.0008], ["Si", 0.666, 0.8342, 0.0008], ["Si", 0.5014, 0.0021, 0.0006], ["Si", 0.6669, 0.3354, 0.0003], ["Si", 0.8345, 0.6716, 0.9997], ["Si", 0.8332, 0.1715, 0.0004], ["C", 0.1687, 0.6694, 0.0137], ["C", 0.3344, 0.0022, 0.0134], ["C", 0.1688, 0.1687, 0.014], ["C", 0.3338, 0.502, 0.0124], ["C", 0.5007, 0.8356, 0.0142], ["C", 0.5013, 0.3347, 0.0145], ["C", 0.6675, 0.6684, 0.0138], ["C", 0.8345, 0.0026, 0.0127], ["C", 0.6663, 0.169, 0.0142], ["C", 0.8347, 0.5033, 0.0126], ["C", 0.0023, 0.8367, 0.0127], ["C", 0.002, 0.3356, 0.0133], ["Si", 0.1671, 0.6671, 0.0549], ["Si", 0.3333, 0.0001, 0.055], ["Si", 0.1669, 0.1669, 0.055], ["Si", 0.3329, 0.5002, 0.0545], ["Si", 0.4997, 0.8336, 0.0553], ["Si", 0.5001, 0.3332, 0.0554], ["Si", 0.6668, 0.6668, 0.0552], ["Si", 0.8337, 0.0005, 0.0547], ["Si", 0.6663, 0.167, 0.0553], ["Si", 0.8336, 0.5006, 0.0546], ["Si", 0.0006, 0.8339, 0.0546], ["Si", 0.0006, 0.3338, 0.0547], ["C", 0.1667, 0.5, 0.0688], ["C", 0.3333, 0.8333, 0.0688], ["C", 0.1667, 1.0, 0.0688], ["C", 0.3333, 0.3333, 0.0688], ["C", 0.5, 0.6667, 0.0688], ["C", 0.5, 0.1667, 0.0688], ["C", 0.6667, 0.5, 0.0688], ["C", 0.8333, 0.8333, 0.0688], ["C", 0.6667, 1.0, 0.0688], ["C", 0.8333, 0.3333, 0.0688], ["C", 0.0, 0.6667, 0.0688], ["C", 0.0, 0.1667, 0.0688], ["Si", 0.1667, 0.5, 0.1103], ["Si", 0.3333, 0.8333, 0.1103], ["Si", 0.1667, 1.0, 0.1103], ["Si", 0.3333, 0.3333, 0.1103], ["Si", 0.5, 0.6667, 0.1103], ["Si", 0.5, 0.1667, 0.1103], ["Si", 0.6667, 0.5, 0.1103], ["Si", 0.8333, 0.8333, 0.1103], ["Si", 0.6667, 1.0, 0.1103], ["Si", 0.8333, 0.3333, 0.1103], ["Si", 0.0, 0.6667, 0.1103], ["Si", 0.0, 0.1667, 0.1103], ["C", 0.1667, 0.6667, 0.1241], ["C", 0.3333, 0.0, 0.1241], ["C", 0.1667, 0.1667, 0.1241], ["C", 0.3333, 0.5, 0.1241], ["C", 0.5, 0.8333, 0.1241], ["C", 0.5, 0.3333, 0.1241], ["C", 0.6667, 0.6667, 0.1241], ["C", 0.8333, 0.0, 0.1241], ["C", 0.6667, 0.1667, 0.1241], ["C", 0.8333, 0.5, 0.1241], ["C", 0.0, 0.8333, 0.1241], ["C", 0.0, 0.3333, 0.1241], ["Si", 0.1667, 0.6667, 0.1654], ["Si", 0.3333, 0.0, 0.1654], ["Si", 0.1667, 0.1667, 0.1654], ["Si", 0.3333, 0.5, 0.1654], ["Si", 0.5, 0.8333, 0.1654], ["Si", 0.5, 0.3333, 0.1654], ["Si", 0.6667, 0.6667, 0.1654], ["Si", 0.8333, 0.0, 0.1654], ["Si", 0.6667, 0.1667, 0.1654], ["Si", 0.8333, 0.5, 0.1654], ["Si", 0.0, 0.8333, 0.1654], ["Si", 0.0, 0.3333, 0.1654], ["C", 1.0, 0.5, 0.179], ["C", 0.1667, 0.8333, 0.179], ["C", 0.0, 0.0, 0.179], ["C", 0.1667, 0.3333, 0.179], ["C", 0.3333, 0.6667, 0.179], ["C", 0.3333, 0.1667, 0.179], ["C", 0.5, 0.5, 0.179], ["C", 0.6667, 0.8333, 0.179], ["C", 0.5, 1.0, 0.179], ["C", 0.6667, 0.3333, 0.179], ["C", 0.8333, 0.6667, 0.179], ["C", 0.8333, 0.1667, 0.179], ["Si", 1.0, 0.5, 0.2205], ["Si", 0.1667, 0.8333, 0.2205], ["Si", 0.0, 0.0, 0.2205], ["Si", 0.1667, 0.3333, 0.2205], ["Si", 0.3333, 0.6667, 0.2205], ["Si", 0.3333, 0.1667, 0.2205], ["Si", 0.5, 0.5, 0.2205], ["Si", 0.6667, 0.8333, 0.2205], ["Si", 0.5, 1.0, 0.2205], ["Si", 0.6667, 0.3333, 0.2205], ["Si", 0.8333, 0.6667, 0.2205], ["Si", 0.8333, 0.1667, 0.2205], ["C", 0.1667, 0.6667, 0.2343], ["C", 0.3333, 0.0, 0.2343], ["C", 0.1667, 0.1667, 0.2343], ["C", 0.3333, 0.5, 0.2343], ["C", 0.5, 0.8333, 0.2343], ["C", 0.5, 0.3333, 0.2343], ["C", 0.6667, 0.6667, 0.2343], ["C", 0.8333, 0.0, 0.2343], ["C", 0.6667, 0.1667, 0.2343], ["C", 0.8333, 0.5, 0.2343], ["C", 0.0, 0.8333, 0.2343], ["C", 0.0, 0.3333, 0.2343], ["H", 0.1667, 0.6667, 0.2577], ["H", 0.3333, 0.0, 0.2577], ["H", 0.1667, 0.1667, 0.2577], ["H", 0.3333, 0.5, 0.2577], ["H", 0.5, 0.8333, 0.2577], ["H", 0.5, 0.3333, 0.2577], ["H", 0.6667, 0.6667, 0.2577], ["H", 0.8333, 0.0, 0.2577], ["H", 0.6667, 0.1667, 0.2577], ["H", 0.8333, 0.5, 0.2577], ["H", 0.0, 0.8333, 0.2577], ["H", 0.0, 0.3333, 0.2577], ["O", 0.8205, 0.1845, 0.9651], ["O", 0.1209, 0.657, 0.7855], ["O", 0.5082, 0.4859, 0.9652], ["N", 0.2954, 0.515, 0.7903], ["O", 0.9919, 0.6328, 0.6837], ["O", 0.7307, 0.369, 0.741], ["O", 0.3427, 0.6904, 0.9633], ["Ta", 0.1273, 0.7029, 0.8278], ["Sc", 0.0301, 0.3548, 0.885], ["O", 0.6884, 0.3364, 0.6359], ["Ta", 0.2967, 0.4105, 0.8286], ["O", 0.8452, 0.1937, 0.8605], ["Ta", 0.3379, 0.3702, 0.7643], ["O", 0.0145, 0.021, 0.9634], ["O", 0.5389, 0.7943, 0.7854], ["N", 0.0018, 0.5065, 0.8418], ["O", 0.6618, 0.955, 0.6916], ["N", 0.1459, 0.2941, 0.7419], ["O", 0.8702, 0.3471, 0.6869], ["O", 0.8256, 0.627, 0.6376], ["O", 0.3406, 0.5969, 0.8475], ["Ta", 0.4929, 0.9278, 0.7116], ["O", 0.8497, 0.6882, 0.7725], ["Ta", 0.3286, 0.6954, 0.7768], ["N", 0.6632, 0.0171, 0.9171], ["O", 0.8534, 0.3324, 0.911], ["O", 0.3475, 0.8134, 0.8116], ["O", 0.1772, 0.03, 0.917], ["Ta", 0.352, 0.5014, 0.6629], ["O", 0.4739, 0.074, 0.6931], ["Ta", 0.8102, 0.0199, 0.661], ["N", 0.3383, 0.3379, 0.6846], ["O", 0.0255, 0.809, 0.8232], ["O", 0.5029, 0.0008, 0.9639], ["O", 0.6734, 0.3247, 0.8419], ["O", 0.1862, 0.3299, 0.636], ["O", 0.5433, 0.883, 0.8594], ["Ta", 0.71, 0.2038, 0.9343], ["O", 0.309, 0.6372, 0.6358], ["Ta", 0.866, 0.8034, 0.8035], ["Ta", 0.3557, 0.7147, 0.8791], ["N", 0.1851, 0.8188, 0.6376], ["O", 0.6899, 0.854, 0.6365], ["O", 0.6586, 0.1033, 0.8039], ["O", 0.7602, 0.9018, 0.8235], ["O", 0.8125, 0.3862, 0.791], ["O", 0.3476, 0.8381, 0.9162], ["O", 0.5016, 0.6127, 0.6887], ["O", 0.3712, 0.7636, 0.7372], ["O", 0.4871, 0.5098, 0.6341], ["O", 0.4891, 0.0124, 0.6353], ["Ta", 0.7136, 0.2158, 0.762], ["O", 0.9882, 0.6833, 0.9128], ["O", 0.8319, 0.6884, 0.9638], ["O", 0.4631, 0.5397, 0.7423], ["Ta", 0.5906, 0.4402, 0.8315], ["O", 0.5216, 0.1947, 0.9197], ["Sc", 0.9121, 0.543, 0.7607], ["Ta", 0.1344, 0.1633, 0.9339], ["O", 0.1762, 0.4942, 0.6836], ["O", 0.3429, 0.1764, 0.964], ["O", 0.7256, 0.638, 0.8265], ["O", 0.0414, 0.501, 0.7346], ["O", 0.9729, 0.1446, 0.6856], ["O", 0.1888, 0.5569, 0.8997], ["O", 0.6615, 0.5133, 0.9137], ["Ta", 0.3296, 0.9944, 0.6616], ["O", 0.1816, 0.8378, 0.9632], ["O", 0.8226, 0.8419, 0.9023], ["O", 0.4497, 0.4291, 0.8569], ["N", 0.8671, 0.1989, 0.7451], ["O", 0.3305, 0.319, 0.9183], ["Ta", 0.0117, 0.3417, 0.7145], ["O", 0.9449, 0.9773, 0.7788], ["O", 0.9783, 0.0134, 0.6374], ["O", 0.6558, 0.3278, 0.9639], ["Sc", 0.1568, 0.1569, 0.6657], ["O", 0.816, 0.155, 0.6353], ["Ta", 0.8133, 0.4716, 0.6651], ["Ta", 0.5202, 0.8395, 0.9377], ["O", 0.5536, 0.0452, 0.7456], ["O", 0.3188, 0.8131, 0.6846], ["Sc", 0.7923, 0.0057, 0.8862], ["O", 0.4956, 0.7115, 0.9073], ["Ta", 0.8305, 0.6947, 0.9226], ["Ta", 0.0092, 0.1771, 0.7737], ["O", 0.1633, 0.3133, 0.9634], ["O", 0.4232, 0.2904, 0.7386], ["Ta", 0.1537, 0.6576, 0.6636], ["O", 0.1918, 0.0106, 0.6836], ["O", 0.0149, 0.514, 0.9641], ["O", 0.6489, 0.8264, 0.9649], ["O", 0.0011, 0.1674, 0.9071], ["Sc", 0.3276, 0.0044, 0.9355], ["Ta", 0.59, 0.9138, 0.8184], ["Ta", 0.5006, 0.4437, 0.7094], ["O", 0.2345, 0.7841, 0.8622], ["Sc", 0.1424, 0.6553, 0.9359], ["O", 0.1874, 0.2418, 0.7973], ["Ta", 0.8473, 0.3201, 0.8301], ["Ta", 0.5039, 0.3597, 0.9352], ["N", 0.4603, 0.3845, 0.8007], ["O", 0.9481, 0.2532, 0.8036], ["O", 0.314, 0.1388, 0.6356], ["O", 0.6738, 0.4694, 0.6906], ["O", 0.002, 0.5079, 0.6358], ["O", 0.1446, 0.3169, 0.8537]]}, "definitions": "The barrier for holes is the channel's valence edge less the insulator's, and that for electrons is the insulator's conduction edge less the channel's. By our own rule, the glass's valence edge passes over one filled level for every 20 anions, which in oxides usually puts it 0.2 to 0.7 eV under the highest, and with nitrogen can put it further. Its conduction edge passes over up to as many empty levels that are spread over fewer than ten atoms.", "run_times": ["r²SCAN and HSE06 on the channel's crystal (8 atoms): 8 s on 16 vCPUs (Intel Xeon).", "melt, quench and vibrations of the glass with PET-MAD, 6 runs (99 atoms): 688 to 2,111 s each on 4 vCPUs (AMD EPYC, Intel Xeon).", "r²SCAN relaxation of the glass in the DFT code, 6 runs (99 atoms): 263 to 852 s each on 16 vCPUs (Intel Xeon).", "levels of the glass in the DFT code, once with HSE06 and twice with dielectric-dependent PBE0, 6 runs (99 atoms): 327 to 573 s each on 16 vCPUs (Intel Xeon).", "melt and quench of the insulator on the channel with PET-MAD, 10 runs (275 atoms): 857 to 1,807 s each on 16 vCPUs (AMD EPYC, Intel Xeon).", "r²SCAN relaxation of the stack in the DFT code, 10 runs (371 atoms): 196 to 409 s each on 16 vCPUs (Intel Xeon)."]}